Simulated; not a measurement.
{"formula": "Li2PbSiSe2S2", "space_group": "C2", "property": "refractive index and optical absorption", "method": {"name": "r²SCAN with spin–orbit coupling, by independent particles, with the shift that would give HSE06's gap without the coupling, and without excitons, local fields or phonons", "program": "dft", "known_error": "In our tests it missed 15 measured gaps of compounds of Tl, Pb or Bi by 0.4 eV on average, mostly too low, and eight refractive indices were 4% too high."}, "notes": ["Each transition is smeared by 0.1 eV, which limits how well an onset is placed.", "The remaining notes are on the crystal's structure and ground state.", "The gap in r²SCAN is typically 20 to 30% too narrow, by our tests.", "With spin–orbit coupling a gap in r²SCAN is usually too narrow, so it needn't be nearer the real one than the gap without."], "caution": "Some of these results are doubtful; see the notes after them.", "values": {"refractive_index_at_long_wavelengths": 2.68, "electronic_permittivity": 7.17, "refractive_index_at_589_nm": 3.2, "refractive_index_at_589_nm_by_polarisation": {"at 49° from c": 2.99, "along b": 3.17, "at 11° from a": 3.44}, "birefringence_at_long_wavelengths": 0.143, "birefringence_at_589_nm": 0.452, "abbe_number": null, "onset_of_direct_absorption_at_1_per_μm_eV": 1.97, "onset_above_band_gap_eV": 0.2, "onset_of_direct_absorption_at_10_per_μm_eV": 2.52, "direct_absorption_at_589_nm_per_μm": 4.2, "efficiency_of_an_ideal_solar_cell_0.5_μm_thick_by_direct_absorption_percent": 20.4}, "structure": {"cell": {"a": 10.319, "b": 6.629, "c": 6.603, "beta": 128.38}, "sites": [["Li", "4c", 0.2506, 0, 0.2668], ["Pb", "2a", 0, 0.474, 0], ["Si", "2b", 0, 0.0209, 0.5], ["Se", "4c", 0.16, 0.8164, 0.8514], ["S", "4c", 0.1504, 0.2028, 0.4545]], "relaxed_in": "r²SCAN", "starting_structure": "a calculated one from the Open Quantum Materials Database"}, "ground_state": {"method": "r²SCAN", "program": "dft", "energy_above_hull_meV_per_atom": 21, "magnetic_order": "none"}, "notes_on_the_results": {"notes": ["Every transition is moved up by 0.39 eV, which without the coupling would make the least direct gap 2.72 eV, as in HSE06. The coupling narrows r²SCAN's least direct gap by 0.77 eV, to 1.56 eV, which the shift makes 1.95 eV. It narrows r²SCAN's band gap by 0.81 eV, and the same change turns the 2.58 eV in HSE06 into 1.77 eV.", "The absorption at 589 nm is rough: near that height above the edge, a sum on this k-mesh without the coupling is up to 20% off the converged absorption. The absorption that is given below without the coupling is the converged one.", "Some polarisation reaches 1 per μm at 1.95 eV, and at 2.09 eV all of them do, a spread of 0.14 eV. The first polarisation lies along b and the last at 64° from c, 90° apart.", "Up to 9 eV, the mean ε₂, smoothed by 0.1 eV, has peaks of 7.6 at 3.4 eV, 6.4 at 5.7 eV and 7.7 at 7.3 eV.", "Light of 589 nm lies above the direct gap, so the index there is the real part of a complex one, which we haven't tested and which can change fast with the wavelength. The mean index rises by 0.2629 from 656 to 486 nm, for an Abbe number of 8.4, which doesn't count, since the crystal absorbs at or near those wavelengths.", "Sunlight (AM1.5G) offers 20.5 mA/cm² above the band gap of 1.77 eV, of which a film 500 nm thick on a mirror, with no reflection at its front, absorbs 15.2 by direct transitions. With only the radiative loss of a perfect absorber with that gap, a film's efficiency would be 20.4%.", "Without the coupling, by the same functional and shift, absorption would reach 1 per μm at 2.74 eV, which is 0.16 eV above its band gap of 2.58 eV; the spread between polarisations would be 0.09 eV; the index at 589 nm would be 2.85; a film's efficiency would be 7.5%."]}, "run_times": {"this_property": ["r²SCAN single point, 2 runs (8 atoms): 12 s (60 k-points) and 22 s (6×6×6 k-mesh) on 4 vCPUs (Intel Xeon).", "HSE06 single point with band energies (8 atoms, 60 k-points, bands at 8 k-points): 27 s on 16 vCPUs (Intel Xeon).", "r²SCAN+SOC single point with band energies (8 atoms, 60 k-points, with a search for the band edges over many further k-points): 20 s on 16 vCPUs (Intel Xeon).", "r²SCAN+SOC single point with independent-particle optics (8 atoms, 5×5×5 k-mesh, 15×15×15 k-mesh for the optics, 136 bands): 5.3 min on 16 vCPUs (AMD EPYC).", "r²SCAN single point with independent-particle optics (8 atoms, 5×5×5 k-mesh, 15×15×15 k-mesh for the optics, 68 bands): 2.1 min on 16 vCPUs (Intel Xeon).", "r²SCAN single point with independent-particle optics (8 atoms, 105 k-points, 68 bands, k·p interpolation between the k-points): 45 s on 4 vCPUs (Intel Xeon).", "Together these used 2.3 vCPU-hours."]}}